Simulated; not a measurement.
{"reaction": "ZnMe(NHEt) → ZnHMe + HN=CHMe", "what": "β-Hydride elimination from NHEt in (ethylamido)(methyl)zinc, in the gas", "ligands": {"Me": "methyl", "NHEt": "ethylamido"}, "about": "Each species is calculated as one uncharged molecule in vacuum, in its lowest form found, whatever its form in a real solid, liquid or vapour. Molecules are chosen to fill series, and some have never been made.", "series": ["β-Hydride elimination from X in ZnMeX, in the gas"], "method": {"program": "The DFT code, in Gaussian basis sets, with all electrons and scalar relativity (X2C).", "structures": "Shapes, conformers and spins were searched with the learned potential OrbMol-v2. The lowest few of each spin were then relaxed in PBE0-D3(BJ), which also gave the harmonic vibrations. That used x2c-TZVPPall on C and H, and the energies' basis on other atoms.", "energies": "Single points on those structures, each with a search for lower electronic states, in x2c-TZVPPall (quadruple zeta from K on) with added diffuse functions, and with no counterpoise correction. Open shells are unrestricted, and so is a singlet where that lowers it. Each species has the spin that is lowest in ωB97M-V, which is the main method. ωB97M(2) is a double hybrid.", "CCSD(T)": "On restricted Hartree–Fock orbitals, in x2c-TZVPPall, plus MP2's change on going to x2c-QZVPPall with added diffuse functions. Hf to Hg instead have cc-pwCVTZ-PP and cc-pwCVQZ-PP, with core potentials. The valence is correlated, with any shells just under it, and the rest is frozen. It isn't extrapolated to a complete basis.", "thermal_terms": "An ideal gas at 1 bar, of rigid rotors with PBE0-D3(BJ)'s unscaled harmonic vibrations. The entropy of modes under about 100 cm⁻¹ is damped by Grimme's formula. Only one conformer counts, so entropies and free energies of floppy molecules are rough. All the methods share these terms, and the spin–orbit shift.", "charges_and_bond_orders": "Intrinsic charges and spin populations come from the DFT code's own form of intrinsic atomic orbitals, and bond orders are Wiberg–Mayer indices in similar orbitals.", "spin_orbit_coupling": "Only degenerate radicals' first-order lowering is counted, from their PBE0 orbitals, or for a free atom from the DFT code's built-in PBE atom."}, "check_against_measurements": "This kind of step is unchecked, as the check had no such case. On 16 measured enthalpies of reductive elimination (of H2, CH4, SiH4 or a halogen, mostly from groups 13 and 14), ωB97M-V is off by a mean of 11 kJ/mol (3.7%), and passes the marks that were set beforehand.", "check_of_the_search": "Of 139 random reactions that were searched again, with 2.5 times the effort and other random starts, 0 of 263 species and 2 of 32 saddles came out over 4 kJ/mol lower. The largest fall in a barrier was 41 kJ/mol (13%). The reaction enthalpies moved by a mean of 0.1 kJ/mol (0.04%). That leaves out 1 whose repeat hadn't ended.", "products_less_reactants": {"enthalpy_at_298_K_kJ_per_mol": {"ωB97M-V": 99.0, "PBE0-D3(BJ)": 110.4, "r²SCAN-D4": 106.1, "ωB97M(2)": 105.8, "CCSD(T)": 109.2}, "agreement": "The 5 values agree on its sign. They span 11 kJ/mol, or 12% of ωB97M-V's.", "its_parts_kJ_per_mol": {"ωB97M-V electronic energy": 117.0, "spin–orbit shift": 0.0, "PBE0-D3(BJ) zero-point energy": -18.3, "heating to 298 K": 0.3}, "PBE0-D3(BJ)_entropy_at_298_K_J_per_mol_K": 135, "ωB97M-V_Gibbs_energy_at_1_bar_kJ_per_mol": {"298 K": 59, "500 K": 29, "700 K": -1}, "D3(BJ)_dispersion's_part_of_PBE0's_value_kJ_per_mol": 7.8}, "barrier": {"path": "One step, in the reactant's spin, in which a hydrogen moves from the ligand's β carbon to the centre, through a four-membered ring. No other mechanism was searched, and one may be faster.", "search": "It's the lowest found in 16 tries with the learned potential OrbMol-v2, refined in PBE0-D3(BJ). Only the potential's own saddle, which lies close by, was followed downhill to both sides.", "check_against_measurements": "This reaction counts as unchecked, as the check had too few cases like it. A check on 9 measured activation energies (of β-hydride elimination from alkyls of B, Al and Ga, and of the decay of SiH4, Si2H6 and GeH4) missed its marks, as only 5 gave a saddle in PBE0. With ωB97M-V added for such saddles, 9 of the same cases give one, and ωB97M-V is off by a mean of 10 kJ/mol (6.3%), and most on Si2H6, whose saddle lies under its products. Its changes between like molecules are 83% off, and too few are clear for a verdict.", "from_the_separate_reactants_to_the_saddle_without_tunnelling": {"enthalpy_at_298_K_kJ_per_mol": {"ωB97M-V": 167.8, "PBE0-D3(BJ)": 163.0, "r²SCAN-D4": 151.3, "ωB97M(2)": 170.6, "CCSD(T)": 165.9}, "agreement": "The 5 values agree on its sign. They span 19 kJ/mol, or 11% of ωB97M-V's.", "its_parts_kJ_per_mol": {"ωB97M-V electronic energy": 183.5, "spin–orbit shift": 0.0, "PBE0-D3(BJ) zero-point energy": -14.2, "heating to 298 K": -1.5}, "PBE0-D3(BJ)_entropy_at_298_K_J_per_mol_K": -7, "ωB97M-V_Gibbs_energy_at_1_bar_kJ_per_mol": {"298 K": 170, "500 K": 171, "700 K": 171}, "D3(BJ)_dispersion's_part_of_PBE0's_value_kJ_per_mol": -0.5}, "saddle_in_PBE0-D3(BJ)": {"imaginary_wavenumber_cm⁻¹": 642, "breaking": [{"bond": "C–H", "length_Å": 1.68, "order": 0.4}, {"bond": "Zn–N", "length_Å": 2.049, "order": 0.16}], "forming": [{"bond": "Zn–H", "length_Å": 1.673, "order": 0.19}], "moving_hydrogen's_intrinsic_charge_e": -0.4, "centre's_intrinsic_charge_e": 1.31, "atoms_Å": "Zn 0.000 0.000 0.000; C 0.488 0.376 -1.828; H -0.254 1.030 -2.291; H 1.451 0.887 -1.861; H 0.557 -0.544 -2.408; C -2.012 -0.438 2.659; C -0.719 -0.772 1.981; N -0.617 -1.681 0.996; H -2.816 -0.301 1.936; H -1.928 0.459 3.272; H -2.277 -1.280 3.306; H -0.352 0.775 1.440; H 0.156 -0.699 2.626; H -1.536 -1.905 0.621"}}, "rates": {"method": "Transition-state theory for this one path, with no tunnelling or recrossing. It's capped where the step or its reverse would outrun the collisions of hard spheres 5 Å across. It's the forward rate alone, in the high-pressure limit, so a small molecule at a reactor's pressure can be far slower, and a surface far faster. The rates aren't checked against measurements, and an error of 10 kJ/mol changes one 8-fold at 300 °C. The methods share their entropies, whose error can be tenfold too, and isn't in the spread.", "200 °C": {"log10_of_the_rate_per_s": {"ωB97M-V": -5.8, "PBE0-D3(BJ)": -5.3, "r²SCAN-D4": -4.0, "ωB97M(2)": -6.1, "CCSD(T)": -5.6}, "spread_across_methods_in_powers_of_ten": 2.1, "in_ωB97M-V": {"set_by": "the saddle", "ΔH_kJ_per_mol": 167, "log10_of_the_prefactor_of_exp(−ΔH/RT)_per_s": 12.7}}, "300 °C": {"log10_of_the_rate_per_s": {"ωB97M-V": -2.5, "PBE0-D3(BJ)": -2.0, "r²SCAN-D4": -1.0, "ωB97M(2)": -2.7, "CCSD(T)": -2.3}, "spread_across_methods_in_powers_of_ten": 1.8, "in_ωB97M-V": {"set_by": "the saddle", "ΔH_kJ_per_mol": 167, "log10_of_the_prefactor_of_exp(−ΔH/RT)_per_s": 12.8}}, "400 °C": {"log10_of_the_rate_per_s": {"ωB97M-V": -0.1, "PBE0-D3(BJ)": 0.3, "r²SCAN-D4": 1.2, "ωB97M(2)": -0.3, "CCSD(T)": 0.0}, "spread_across_methods_in_powers_of_ten": 1.5, "in_ωB97M-V": {"set_by": "the saddle", "ΔH_kJ_per_mol": 167, "log10_of_the_prefactor_of_exp(−ΔH/RT)_per_s": 12.8}}}, "species": [{"species": "ZnMe(NHEt)", "name": "(ethylamido)(methyl)zinc", "formula": "C3H9NZn", "spin": "singlet", "starts_relaxed": {"by the learned potential": 32, "by DFT, until clearly higher": 2}, "in_PBE0-D3(BJ)": {"bonds_to_the_centre": [{"ligand": "Me", "count": 1, "distances_Å": {"Zn–C": 1.911}, "bond_order": 0.63, "relaxed_force_constant_N_per_m": 242, "ligand's_intrinsic_charge_e": -0.55}, {"ligand": "NHEt", "count": 1, "distances_Å": {"Zn–N": 1.805}, "bond_order": 0.5, "relaxed_force_constant_N_per_m": 343, "ligand's_intrinsic_charge_e": -0.71}], "angles_degrees": {"C–Zn–N": [179]}, "centre's_charge_e": {"intrinsic": 1.25, "Bader": 0.93}, "dipole_moment_D": 0.2, "highest_filled_level_eV": -5.9, "orbital_gap_eV": 5.57, "zero_point_energy_kJ_per_mol": 307.4, "entropy_at_298_K_J_per_mol_K": 380, "strongest_harmonic_infrared_bands_[cm⁻¹,km/mol]": [[708, 58], [1169, 52], [1311, 90], [2970, 118], [3124, 46]], "atoms_Å": "Zn 0.000 0.000 0.000; C 1.228 0.985 1.083; H 0.716 1.494 1.901; H 1.985 0.327 1.514; H 1.744 1.740 0.486; C -1.160 0.774 -2.731; C -1.698 -0.570 -2.289; N -1.156 -0.952 -1.008; H -1.565 1.070 -3.700; H -0.069 0.745 -2.821; H -1.424 1.553 -2.008; H -1.453 -1.313 -3.063; H -2.795 -0.512 -2.258; H -1.496 -1.845 -0.690"}}, {"species": "ZnHMe", "name": "hydrido(methyl)zinc", "formula": "CH4Zn", "spin": "singlet", "starts_relaxed": {"by the learned potential": 24, "by DFT, until clearly higher": 3}, "in_PBE0-D3(BJ)": {"bonds_to_the_centre": [{"ligand": "H", "count": 1, "distances_Å": {"Zn–H": 1.526}, "bond_order": 0.55, "relaxed_force_constant_N_per_m": 220, "ligand's_intrinsic_charge_e": -0.51}, {"ligand": "Me", "count": 1, "distances_Å": {"Zn–C": 1.926}, "bond_order": 0.51, "relaxed_force_constant_N_per_m": 231, "ligand's_intrinsic_charge_e": -0.58}], "angles_degrees": {"C–Zn–H": [180]}, "centre's_charge_e": {"intrinsic": 1.1, "Bader": 0.77}, "dipole_moment_D": 0.49, "highest_filled_level_eV": -7.56, "orbital_gap_eV": 7.21, "zero_point_energy_kJ_per_mol": 108.8, "entropy_at_298_K_J_per_mol_K": 253, "strongest_harmonic_infrared_bands_[cm⁻¹,km/mol]": [[438, 75], [574, 15], [706, 131], [1940, 223], [3123, 22]], "atoms_Å": "Zn 0.000 0.000 0.000; H -0.489 -0.570 1.329; C 0.618 0.719 -1.676; H -0.087 0.501 -2.482; H 1.585 0.294 -1.955; H 0.734 1.804 -1.620"}}, {"species": "HN=CHMe", "name": "ethanimine", "formula": "C2H5N", "smiles": "CC=N", "spin": "singlet"}], "run_times": ["search over shapes, conformers and spins, with the learned potential OrbMol-v2, 3 runs (6 to 14 atoms): 21 to 72 s each on 4 vCPUs (AMD EPYC, Intel Xeon).", "PBE0-D3(BJ) relaxations and vibrations, in the DFT code, 3 runs (6 to 14 atoms): 71 to 191 s each on 4 vCPUs (AMD EPYC).", "single points in four functionals, with PBE0's charges and bond orders, in the DFT code, 4 runs (6 to 14 atoms): 29 to 142 s each on 4 vCPUs (AMD EPYC).", "CCSD(T) in a triple-zeta basis, and MP2 in a quadruple-zeta one, in the DFT code, 2 runs (14 atoms): 78 to 86 s each on 16 vCPUs (AMD EPYC, Intel Xeon).", "CCSD(T) in a triple-zeta basis, and MP2 in a quadruple-zeta one, in the DFT code, 2 runs (6 to 8 atoms): 12 to 14 s each on 8 vCPUs (AMD EPYC).", "search for the saddle point, with the learned potential OrbMol-v2 (14 atoms): 93 s on 4 vCPUs (AMD EPYC).", "PBE0-D3(BJ) saddle search and vibrations, in the DFT code (14 atoms): 129 s on 4 vCPUs (AMD EPYC)."]}